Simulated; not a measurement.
{"formula": "C4H4BaO6", "space_group": "P2_12_12_1", "property": "orbital make-up of the electronic states", "method": {"name": "r²SCAN+rVV10, with Löwdin's projections of the states", "program": "our DFT code", "known_error": "In our tests on 61 crystals, our DFT code and VASP agreed within 0.05 eV on a centre and 1 point on a share nine times in ten, but another choice of orbitals often changes a share by 10 to 60% of itself, and typically moves a centre by 0.1 eV, or by 0.3 for an early metal's d and 0.7 for a metal's p."}, "notes": ["Our DFT code projects the states on free atoms' orbitals, made orthogonal by Löwdin's method, and our own script averages over energy, so counts and shares are approximate.", "A shell's centre is the mean energy of the middle 80% of its filled states, over all its element's atoms, and its marks are the means around their 10% and 90% points. Its count includes its share of the bonds, so a formally empty shell has one too.", "What a shell has below the lowest energy that is counted, as in the 2s bands of N, O and F, is left out, so its count can be short.", "Energies are from the valence-band top, and states are counted down to −12 eV, or −17 for Ba 5p. A shell may have gaps between its marks, so its centre is a mean and needn't be a level. Weight in a distant band can pull a mark far out, and the centre too.", "The shares of the highest filled and the lowest empty state are means over any states that are degenerate with them. Those within 0.3 eV can differ, since a flatter band nearby can outweigh that state.", "The rest of the states lies in shells that aren't named, such as most elements' outer s, or in no orbital, as between the atoms. Most metals' empty p shells aren't projected on, so their neighbours' counts and shares take in part of that weight.", "The empty d shell of Ba is projected on for the shares, and not for the counts.", "The d shell of Ba is wide enough to take in part of the neighbours' states, so its weight in the filled states can be too high.", "These states are calculated without spin–orbit coupling, which would split Ba 5p.", "The remaining notes are on the crystal's structure and ground state.", "The gap in r²SCAN+rVV10 is typically 20 to 30% too narrow, by our tests."], "structure": {"cell": {"a": 8.219, "b": 8.281, "c": 8.922}, "sites": [["Ba", "4a", 0.091, 0.2205, 0.2663], ["H", "4a", 0.008, 0.853, 0.8381], ["H", "4a", 0.0314, 0.6092, 0.7207], ["H", "4a", 0.1162, 0.8634, 0.4757], ["H", "4a", 0.1171, 0.6167, 0.977], ["C", "4a", 0.038, 0.0355, 0.6998], ["C", "4a", 0.0666, 0.5009, 0.9391], ["C", "4a", 0.1822, 0.1357, 0.6409], ["C", "4a", 0.2175, 0.3974, 0.9117], ["O", "4a", 0.0315, 0.9421, 0.4423], ["O", "4a", 0.0948, 0.8939, 0.7701], ["O", "4a", 0.1443, 0.2652, 0.5732], ["O", "4a", 0.1766, 0.9167, 0.1561], ["O", "4a", 0.1804, 0.5468, 0.3206], ["O", "4a", 0.2317, 0.2687, 0.9862]], "relaxed_in": "r²SCAN+rVV10", "starting_structure": "a measured one from the Crystallography Open Database"}, "values": {"filled_shells": {"Ba 5p": {"electrons_per_atom": 6.0, "centre_eV": -10.13, "lower_mark_eV": -10.3, "upper_mark_eV": -8.2}, "H 1s": {"electrons_per_atom": 0.5, "centre_eV": -5.76, "lower_mark_eV": -9.9, "upper_mark_eV": -1.7}, "C 2p": {"electrons_per_atom": 2.2, "centre_eV": -5.52, "lower_mark_eV": -9.3, "upper_mark_eV": -1.3}, "O 2p": {"electrons_per_atom": 4.8, "centre_eV": -3.01, "lower_mark_eV": -7.4, "upper_mark_eV": -0.4}}, "shares_within_0.3_eV_of_the_valence_band_top_percent": {"O 2p": 77, "C 2p": 16, "Ba 5d": 1, "H 1s": 1, "the rest": 5}, "shares_within_0.3_eV_of_the_conduction_band_bottom_percent": {"C 2p": 50, "O 2p": 31, "Ba 5d": 8, "H 1s": 4, "the rest": 7}, "shares_of_the_highest_filled_state_percent": {"O 2p": 77, "C 2p": 17, "H 1s": 1, "Ba 5d": 1, "the rest": 5}, "shares_of_the_lowest_empty_state_percent": {"C 2p": 51, "O 2p": 31, "Ba 5d": 9, "H 1s": 3, "the rest": 7}}, "ground_state": {"method": "r²SCAN+rVV10", "program": "our DFT code", "energy_above_hull_meV_per_atom": 127, "magnetic_order": "none"}, "notes_on_the_results": {"notes": ["The highest energy at which Ba 5p holds most of the states is −9.92 eV, and the next band begins 1.25 eV above that."]}, "run_times": {"this_property": ["Our DFT code, r²SCAN+rVV10 single point with density of states, 2 runs (60 atoms, 3×3×3 k-mesh, 7×7×7 k-mesh for the density of states): 2.1 to 3.1 min each on 16 vCPUs (AMD EPYC).", "Of these, the runs added for the analysis of the shells (methods run: r²SCAN+rVV10) used 33 vCPU-minutes.", "Of these, the runs added for the analysis of the band edges (methods run: r²SCAN+rVV10) used 50 vCPU-minutes.", "A calculation may also rest on runs that weren't added for it."]}}